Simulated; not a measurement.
{"formula": "TlCrP2S7", "space_group": "C2", "property": "relaxed structure and formation energy", "method": {"name": "r²SCAN", "program": "our DFT code", "known_error": "On compounds other than oxides and halides in our tests, it missed measured formation enthalpies by 0.06 eV per atom and volumes by 1.6% on average. Its competing phases and elements may have used any of our builds. Put on one zero, their energies agreed within 0.13 meV per atom in nine of ten, but about one magnetic run in fifty ended in another state."}, "notes": ["The values with spin–orbit coupling rest on a further run, with no atom moved and the spins started along c. All the others leave it out. In our tests on six compounds, our DFT code and VASP differed by 0.01 eV per atom on average in the coupling's effect on the formation energy.", "The hull is built from a list of measured and predicted phases of these elements, in the same method. Most of those were relaxed by a learned potential and then loosely by DFT, which in a few left the potential's cell as it was.", "In our tests the cohesive energies of 22 transition metals missed by 0.4 eV per atom on average, and a compound carries its elements' errors in proportion.", "Without spin–orbit coupling, which lowers free atoms of Tl, Pb, Bi and Po, the cohesive energy is too high.", "A label such as S1 counts that element's sites, in the structure's order.", "Our list of phases has no other structure of this formula, so none was compared.", "Its gap is called direct or indirect in the zone of the magnetic cell, which is twice as large as the crystal's primitive cell and folds its bands.", "r²SCAN can choose the wrong magnetic order, or give one to a crystal that really has none."], "caution": "Some of these results are doubtful; see the notes after them.", "values": {"formation_energy_eV_per_atom": -0.539, "energy_above_hull_meV_per_atom": 0, "cohesive_energy_eV_per_atom": 3.54, "band_gap_eV": 2.09, "gap_is_direct": false, "least_direct_gap_eV": 2.15, "density_g_per_cm3": 3.44, "volume_Å3_per_atom": 23.79, "magnetic_order": "antiferromagnetic", "kind_of_order_is_decided_in_this_method": true, "net_moment_μB_per_formula_unit": 0.0, "formation_energy_with_spin_orbit_eV_per_atom": -0.522, "band_gap_with_spin_orbit_eV": 2.08, "dimensions_of_bonding": 3, "is_polar": true, "nearest_neighbours_Å": {"P–S": 2.01, "Cr–S": 2.42, "Tl–S": 3.37}, "neighbours": {"Tl": "10 S at 3.37 to 3.96 Å [2 more S at 4.20 Å]", "Cr": "6 S (2 at 2.42, 2 at 2.43 and 2 at 2.44 Å) [CrS₆ octahedron, angles 83 to 102°]", "P": "4 S (1 at 2.01, 2 at 2.02 and 1 at 2.15 Å)", "S1": "2 P at 2.15 Å (109° apart) and 2 Tl at 3.43 Å", "S2 and S4": "1 P at 2.01 to 2.02 Å, 1 Cr at 2.43 to 2.44 Å (P–S–Cr 86 to 115°) and 1 Tl at 3.37 to 3.46 Å", "S3": "1 P at 2.02 Å, 1 Cr at 2.42 Å (P–S–Cr 86°) and 2 Tl at 3.61 and 3.96 Å"}, "shortest_distances_of_other_pairs_Å": {"Tl–P": 4.16}, "lowest_mixture_of_other_formulas": [{"formula": "Tl3Cr2P3S12", "space_group": "P2_1/c", "share_of_atoms": 0.606, "formation_energy_eV_per_atom": -0.61, "structure_is_from": "the Materials Project"}, {"formula": "P4S10", "space_group": "P-1", "share_of_atoms": 0.212, "formation_energy_eV_per_atom": -0.221, "structure_is_from": "the Materials Project"}, {"formula": "CrPS4", "space_group": "C2/m", "share_of_atoms": 0.182, "formation_energy_eV_per_atom": -0.62, "structure_is_from": "the Materials Project"}], "energy_above_that_mixture_meV_per_atom": -9}, "structure": {"cell": {"a": 8.573, "b": 9.659, "c": 6.368, "beta": 96.98}, "sites": [["Tl", "2a", 0, 0, 0], ["Cr", "2b", 0, 0.6089, 0.5], ["P", "4c", 0.2022, 0.2625, 0.5787], ["S", "2b", 0, 0.1333, 0.5], ["S", "4c", 0.1453, 0.4366, 0.7259], ["S", "4c", 0.1628, 0.6373, 0.219], ["S", "4c", 0.1798, 0.779, 0.6762]], "relaxed_in": "r²SCAN", "before_relaxation": {"source": "a calculated one from the Open Quantum Materials Database", "space_group": "C2", "cell": {"a": 8.604, "b": 9.641, "c": 6.461, "beta": 97.67}, "sites": [["Tl", "2a", 0, 0, 0], ["Cr", "2b", 0, 0.5919, 0.5], ["P", "4c", 0.2038, 0.2459, 0.5766], ["S", "2b", 0, 0.116, 0.5], ["S", "4c", 0.1486, 0.4216, 0.7224], ["S", "4c", 0.1594, 0.619, 0.224], ["S", "4c", 0.1792, 0.7617, 0.675]]}}, "notes_on_the_results": {"notes": ["DFT reaches this structure both by itself and after a learned potential has taken the relaxation's first steps. No distortion of lower symmetry was looked for, except any that an order of spins or orbitals brings, so the crystal may be unstable against one.", "Through its 10 S, Tl shares edges with 2 Cr and 4 P, and corners with 6 Tl, 4 Cr and 4 P. Through its 6 S, Cr shares edges with 2 Tl and 2 P, and corners with 4 Tl and 2 P. Through its 4 S, P shares edges with 2 Tl and 1 Cr, and corners with 2 Tl, 1 Cr and 1 P (P–S–P 109°).", "The formation energy is relative to hcp Tl, antiferromagnetic bcc Cr, black P (measured enthalpies usually start from red P or else from white P, which lies higher) and orthorhombic S₈.", "The relaxed crystal is itself among the listed phases, one from OQMD.", "Without a U, the gap in r²SCAN of a compound with moments on an open d shell can be several times too narrow."]}, "run_times": {"relaxation_and_ground_state": ["The learned potential PET-OMat, first guess at the structure, which DFT may not use (11 atoms): 7 s on 4 vCPUs (AMD EPYC).", "Our DFT code, r²SCAN single point, 13 runs: from 9 s (11 atoms, 24 k-points, spin-polarised, light settings) to 29 s (22 atoms, 12 k-points, spin-polarised, light settings) on 4 vCPUs (Intel Xeon), summing to 4.2 min.", "Our DFT code, r²SCAN relaxation, 5 runs (spin-polarised): from 11 s (11 atoms, 24 k-points, 5 steps) to 48 s (22 atoms, 80 k-points, 4 steps) on 16 vCPUs (Intel Xeon), summing to 2.1 min.", "Our DFT code, r²SCAN single point with band energies, 3 runs (22 atoms, spin-polarised): from 21 s (12 k-points, bands at 12 k-points) to 51 s (80 k-points, bands at 57 k-points) on 16 vCPUs (Intel Xeon), summing to 1.9 min.", "Our DFT code, r²SCAN+SOC single point with band energies (22 atoms, 12 k-points, bands at 12 k-points): 28 s on 16 vCPUs (Intel Xeon).", "Together these used 89 vCPU-minutes."]}}